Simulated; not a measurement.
{"formula": "CaBiO3", "space_group": "P2_1/c", "property": "refractive index and optical absorption", "method": {"name": "r²SCAN by independent particles, moved to HSE06's gap, without excitons, local fields, phonons or spin–orbit coupling", "program": "dft", "known_error": "In our tests on 54 crystals with direct gaps over 1.2 eV, it missed the refractive index measured below the gap by 3% on average, while Abbe numbers were about a quarter too high, and absorption near the edge was often only half the measured."}, "notes": ["The onsets share the error of HSE06's gap. In our tests on 150 semiconductors to which it gave 1 to 4 eV, HSE06 missed the measured gap by 0.3 eV on average, and was up to about 1 eV too narrow in ionic ones.", "Coordinates of k are in the reciprocal axes of the conventional cell.", "The remaining notes are on the crystal's structure and ground state.", "With spin–orbit coupling a gap in r²SCAN is usually too narrow, so it needn't be nearer the real one than the gap without."], "caution": "Some of these results are doubtful; see the notes after them.", "structure": {"cell": {"a": 5.744, "b": 6.015, "c": 10.08, "beta": 124.4}, "sites": [["Ca", "4e", 0.2279, 0.0565, 0.7443], ["Bi", "2a", 0, 0, 0], ["Bi", "2d", 0.5, 0, 0.5], ["O", "4e", 0.1396, 0.1805, 0.4396], ["O", "4e", 0.2457, 0.7087, 0.4212], ["O", "4e", 0.397, 0.0693, 0.265]], "relaxed_in": "r²SCAN", "starting_structure": "a calculated one from the Materials Project"}, "values": {"refractive_index_at_long_wavelengths": 2.4, "electronic_permittivity": 5.74, "refractive_index_at_589_nm": 3.03, "refractive_index_at_589_nm_by_polarisation": {"perpendicular to the ab plane": 2.89, "along a": 3.06, "along b": 3.15}, "birefringence_at_long_wavelengths": 0.105, "birefringence_at_589_nm": 0.264, "abbe_number": null, "onset_of_direct_absorption_at_1_per_μm_eV": 2.26, "onset_above_band_gap_eV": 0.67, "onset_of_direct_absorption_at_10_per_μm_eV": 2.3, "direct_absorption_at_589_nm_per_μm": 0, "efficiency_of_an_ideal_solar_cell_0.5_μm_thick_by_direct_absorption_percent": 11.1}, "ground_state": {"method": "r²SCAN", "program": "dft", "energy_above_hull_meV_per_atom": 20, "magnetic_order": "none"}, "notes_on_the_results": {"notes": ["Every transition is moved up by 0.64 eV, which makes the least direct gap 2.26 eV, as in HSE06. The band gap in HSE06 is 1.58 eV, and without phonons nothing is absorbed between the two.", "The transition across r²SCAN's least direct gap, at the zone-boundary point k = (0.5, 0, 0), is allowed: its Kane energy 2|p|²/m is 1.07 eV, as a mean over polarisations.", "The polarisations' onsets lie close together: their spread, from where one reaches 1 per μm to where all do, is 0.02 eV.", "Up to 9 eV, the mean ε₂, smoothed, has peaks of 11 at 2.5 eV, 3.6 at 4.4 eV, 3.6 at 5.9 eV and 6.9 at 7.0 eV.", "The mean index doesn't rise from 656 nm to 486, where it is 2.76 and 1.99, so it has no Abbe number.", "Sunlight (AM1.5G) offers 26.0 mA/cm² above the band gap of 1.58 eV, of which a film 500 nm thick on a mirror, with no reflection at its front, absorbs 9.6 by direct transitions. With only the radiative loss of a perfect absorber with that gap, a film's efficiency would be 11.1%. With so indirect a gap a real film also absorbs with a phonon's help, as silicon does, and could be far more efficient.", "Spin–orbit coupling, which is left out, narrows the least direct gap by 0.13 eV, and may move the onsets by as much.", "The remaining notes are on the crystal's structure and ground state.", "The crystal lies 20 meV per atom above another structure of this formula, one from OQMD in space group R3.", "At its size, the gap in r²SCAN is typically 20 to 40% too narrow, by our tests, and can be under half the real one."]}, "run_times": {"this_property": ["HSE06 single point with band energies (20 atoms, 60 k-points, bands at 7 k-points): 44 s on 16 vCPUs (AMD EPYC).", "r²SCAN single point with independent-particle optics, 2 runs (20 atoms, 60 k-points): 18 s (1 k-point for the optics, 49 empty bands) and 10 min (82 empty bands) on 4 vCPUs (AMD EPYC).", "Together these used 54 vCPU-minutes."]}}